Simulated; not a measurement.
{"formula": "UCoSi2", "space_group": "Cmcm", "property": "relaxed structure and formation energy", "method": {"name": "r²SCAN", "program": "dft", "known_error": "On compounds of Pa to Cm in our tests, with or without rVV10, it missed over 50 measured formation enthalpies by 0.07 to 0.08 eV per atom and 147 volumes by 2.2% on average. Its competing phases and elements may have used any of our builds. Put on one zero, their energies agreed within 0.13 meV per atom in nine of ten, but about one magnetic run in fifty ended in another state."}, "notes": ["A learned potential took the relaxation's first steps, and DFT finished it. No distortion of lower symmetry was looked for, except any that an order of spins or orbitals brings, so the crystal may be unstable against one.", "The values with spin–orbit coupling rest on a further run, with no atom moved and the spins started along c. All the others leave it out. With Pa to Cm we haven't tested the coupling's effect on the formation energy against measurement, and it can differ much between functionals and between programs.", "The hull is built from a list of measured and predicted phases of these elements, in the same method. Most of those were relaxed by a learned potential and then loosely by DFT, which in a few left the potential's cell as it was.", "In our tests the cohesive energies of 22 transition metals missed by 0.4 eV per atom on average, and a compound carries its elements' errors in proportion.", "In our tests the cohesive energies of Th to Cm missed by up to 1 eV per atom.", "The states at the Fermi level are averaged over about 0.1 eV.", "A label such as Si1 counts that element's sites, in the structure's order.", "Our list of phases has no other structure of this formula, so none was compared.", "r²SCAN puts the magnetic metals Cr, Fe and Co too low in energy beside many of their compounds, so one that has been made can seem unstable, most of all where that element is among its competing phases. In our tests, the formation energies of CoSb, Co₂P, Zr₂Co, HfCo₂, FeGe, FeSi and Cr₃Si lay about 0.1 to 0.2 eV per atom above measured ones, but those of Pt's alloys with Cr or Fe (CrPt₃, FePt, FePt₃ and Fe₃Pt) lay about as far below.", "A partly filled 5f shell has several states in r²SCAN, and a calculation can end in one that is up to 0.1 eV per atom above the lowest, with another gap and another ranking of the magnetic orders. In our tests, r²SCAN's volumes for metals with moments on uranium ran from 4% too small to 7% too large.", "The moments on uranium are the spins alone, without the orbital moment, which opposes the spin and is usually as large or larger. The real moments on uranium, and their order, may be quite different, and in many such metals they vanish.", "Uranium has no stable isotope, so this crystal is radioactive.", "DFT can miss strong correlation in the 5f bands of uranium, so the real states at the Fermi level may be quite different.", "r²SCAN can give a metal moments that are too large, or that the real one lacks, and can choose the wrong order."], "values": {"formation_energy_eV_per_atom": -0.577, "energy_above_hull_meV_per_atom": 0, "cohesive_energy_eV_per_atom": 5.46, "band_gap_eV": 0.0, "states_at_fermi_level_per_eV_per_atom": 0.6, "unenhanced_sommerfeld_coefficient_mJ_per_K2_per_mol_of_atoms": 1.42, "density_g_per_cm3": 9.14, "volume_Å3_per_atom": 16.05, "magnetic_order": "antiferromagnetic", "kind_of_order_is_decided_in_this_method": true, "net_moment_μB_per_formula_unit": 0.0, "formation_energy_with_spin_orbit_eV_per_atom": -0.591, "band_gap_with_spin_orbit_eV": 0.0, "states_at_fermi_level_with_spin_orbit_per_eV_per_atom": 0.71, "dimensions_of_bonding": 3, "is_polar": false, "nearest_neighbours_Å": {"Co–Si": 2.23, "U–Si": 3.0}, "neighbours": {"U": "10 Si at 3.00 to 3.14 Å and 4 Co at 3.04 Å", "Co": "5 Si (1 at 2.23, 2 at 2.29 and 2 at 2.31 Å) and 4 U at 3.04 Å", "Si1": "1 Co at 2.23 Å, 2 Si at 2.40 Å and 6 U (4 at 3.00 and 2 at 3.14 Å)", "Si2": "4 Co (2 at 2.29 and 2 at 2.31 Å), 4 Si at 2.80 Å and 4 U (2 at 3.05 and 2 at 3.09 Å)"}, "shortest_distances_of_other_pairs_Å": {"Co–Co": 3.66, "U–U": 3.93}, "lowest_mixture_of_other_formulas": [{"formula": "U2Co3Si5", "space_group": "Ibam", "share_of_atoms": 0.357, "formation_energy_eV_per_atom": -0.566, "structure_is_from": "the Materials Project"}, {"formula": "UCo2Si2", "space_group": "I4/mmm", "share_of_atoms": 0.357, "formation_energy_eV_per_atom": -0.619, "structure_is_from": "the Materials Project"}, {"formula": "U3Si5", "space_group": "P-62m", "share_of_atoms": 0.286, "formation_energy_eV_per_atom": -0.441, "structure_is_from": "our own calculations"}], "energy_above_that_mixture_meV_per_atom": -28}, "structure": {"cell": {"a": 3.995, "b": 16.349, "c": 3.931}, "sites": [["U", "4c", 0, 0.1066, 0.25], ["Co", "4c", 0, 0.3218, 0.25], ["Si", "4c", 0, 0.4581, 0.25], ["Si", "4c", 0, 0.7505, 0.25]], "relaxed_in": "r²SCAN", "before_relaxation": {"source": "a calculated one from the Alexandria database", "space_group": "Cmcm", "cell": {"a": 3.906, "b": 16.182, "c": 3.946}, "sites": [["U", "4c", 0, 0.106, 0.25], ["Co", "4c", 0, 0.3245, 0.25], ["Si", "4c", 0, 0.4618, 0.25], ["Si", "4c", 0, 0.7498, 0.25]]}}, "notes_on_the_results": {"notes": ["The formation energy is relative to α-U, ferromagnetic fcc Co (lower in r²SCAN than its usual form) and diamond Si.", "The relaxed crystal is itself among the listed phases, one built by analogy with a form of ThCoSi₂."]}, "run_times": {"relaxation_and_ground_state": ["The learned potential PET-OMat, first guess at the structure, which DFT may not use (8 atoms): 11 s on 4 vCPUs (AMD EPYC).", "r²SCAN single point, 4 runs (8 atoms, spin-polarised): from 25 s (72 k-points) to 57 s (360 k-points, light settings) on 4 vCPUs (AMD EPYC), summing to 2.5 min.", "r²SCAN single point (8 atoms, 720 k-points, spin-polarised): 29 s on 16 vCPUs (AMD EPYC).", "r²SCAN relaxation, 3 runs (spin-polarised): from 46 s (8 atoms, 320 k-points, 7 steps) to 71 s (8 atoms, 320 k-points, 6 steps) on 16 vCPUs (AMD EPYC), summing to 3.1 min.", "r²SCAN single point (8 atoms, 360 k-points, light settings): 6 s on 4 vCPUs (AMD EPYC).", "r²SCAN single point, 7 runs (16 atoms, spin-polarised): from 6 s (180 k-points, light settings) to 19 s (192 k-points, light settings) on 16 vCPUs (AMD EPYC), summing to 79 s.", "r²SCAN single point with band energies (16 atoms, 350 k-points, bands at 255 k-points, spin-polarised): 31 s on 16 vCPUs (AMD EPYC).", "r²SCAN single point with density of states (16 atoms, 72 k-points, 576-point k-mesh for the density of states, spin-polarised): 16 s on 16 vCPUs (AMD EPYC).", "r²SCAN+SOC single point with density of states (16 atoms, 72 k-points, 576-point k-mesh for the density of states): 52 s on 16 vCPUs (AMD EPYC).", "Together these used 1.9 vCPU-hours."]}}